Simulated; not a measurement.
{"formula": "Zn3GeF8", "space_group": "Cm", "property": "infrared spectrum", "method": {"name": "r²SCAN, from the harmonic vibrations at Γ and the Born charges", "program": "dft", "known_error": "In our tests of r²SCAN on 200 measured infrared and Raman lines of 41 crystals, half of the frequencies were within 1.6% and nine in ten within 7%, soft ones worst, but no intensity was compared with a measurement."}, "notes": ["By symmetry, the optical modes are 22A′ + 11A″, seen in both Raman and infrared spectra.", "Only a few kinds of bond are examined in naming a mode's motion, so it may also stretch others.", "The lines are at their harmonic, transverse frequencies, and a negative one is imaginary. Stability away from Γ wasn't calculated. Intensities are areas, averaged over directions and for a mole of the formula as it's written. A relative one has the largest as 100. Brackets give the direction of the field that is absorbed. Only the main shares of the kinetic energy are given.", "The remaining notes are on the crystal's structure and ground state.", "The gap of a halide in r²SCAN is typically 25 to 35% too narrow, by our tests."], "caution": "Some of these results are doubtful; see the notes after them.", "structure": {"cell": {"a": 11.859, "b": 4.043, "c": 8.553, "beta": 116.78}, "sites": [["Zn", "2a", 0, 0, 0], ["Zn", "2a", 0.0907, 0, 0.4676], ["Zn", "2a", 0.2743, 0, 0.9261], ["Ge", "2a", 0.3608, 0, 0.4214], ["F", "2a", 0.0947, 0, 0.87], ["F", "2a", 0.1039, 0, 0.2546], ["F", "2a", 0.2372, 0, 0.6773], ["F", "2a", 0.3198, 0, 0.1887], ["F", "2a", 0.4666, 0, 0.9897], ["F", "2a", 0.5437, 0, 0.4758], ["F", "2a", 0.8172, 0, 0.9472], ["F", "2a", 0.9073, 0, 0.4063]], "relaxed_in": "r²SCAN", "starting_structure": "a calculated one from the Alexandria database"}, "values": {"infrared_active_lines": 33, "strongest_line_cm-1": null, "as_calculated_for_the_unstable_structure": {"strongest_line_cm-1": 549, "its_intensity_km_per_mol": 413, "total_intensity_km_per_mol": 3052, "highest_polar_longitudinal_frequency_cm-1": 620, "lines": [{"frequency_cm-1": -30, "symmetry": "A″ (∥ b)", "relative_intensity": 99, "raman_active": true, "kinetic_energy": "Ge 70%, F 26%", "motion": "stretches Ge–F"}, {"frequency_cm-1": 48, "symmetry": "A′ (⊥ b)", "relative_intensity": 0, "raman_active": true, "kinetic_energy": "Zn 56%, F 25%, Ge 19%"}, {"frequency_cm-1": 49, "symmetry": "A″ (∥ b)", "relative_intensity": 3, "raman_active": true, "kinetic_energy": "Zn 61%, F 33%"}, {"frequency_cm-1": 92, "symmetry": "A′ (⊥ b)", "relative_intensity": 3, "raman_active": true, "kinetic_energy": "F 68%, Zn 24%"}, {"frequency_cm-1": 99, "symmetry": "A′ (⊥ b)", "relative_intensity": 4, "raman_active": true, "kinetic_energy": "F 63%, Zn 26%"}, {"frequency_cm-1": 106, "symmetry": "A″ (∥ b)", "relative_intensity": 3, "raman_active": true, "kinetic_energy": "F 71%, Zn 28%"}, {"frequency_cm-1": 120, "symmetry": "A″ (∥ b)", "relative_intensity": 9, "raman_active": true, "kinetic_energy": "F 89%"}, {"frequency_cm-1": 121, "symmetry": "A′ (⊥ b)", "relative_intensity": 11, "raman_active": true, "kinetic_energy": "F 64%, Zn 35%"}, {"frequency_cm-1": 131, "symmetry": "A″ (∥ b)", "relative_intensity": 0, "raman_active": true, "kinetic_energy": "F 61%, Zn 38%"}, {"frequency_cm-1": 134, "symmetry": "A″ (∥ b)", "relative_intensity": 2, "raman_active": true, "kinetic_energy": "Zn 53%, F 47%"}, {"frequency_cm-1": 136, "symmetry": "A″ (∥ b)", "relative_intensity": 87, "raman_active": true, "kinetic_energy": "F 63%, Zn 35%"}, {"frequency_cm-1": 140, "symmetry": "A′ (⊥ b)", "relative_intensity": 0, "raman_active": true, "kinetic_energy": "F 82%"}, {"frequency_cm-1": 154, "symmetry": "A′ (⊥ b)", "relative_intensity": 4, "raman_active": true, "kinetic_energy": "F 81%"}, {"frequency_cm-1": 166, "symmetry": "A′ (⊥ b)", "relative_intensity": 4, "raman_active": true, "kinetic_energy": "F 50%, Zn 41%"}, {"frequency_cm-1": 173, "symmetry": "A′ (⊥ b)", "relative_intensity": 10, "raman_active": true, "kinetic_energy": "F 48%, Ge 30%, Zn 22%"}, {"frequency_cm-1": 189, "symmetry": "A′ (⊥ b)", "relative_intensity": 7, "raman_active": true, "kinetic_energy": "F 64%, Zn 29%"}, {"frequency_cm-1": 208, "symmetry": "A′ (⊥ b)", "relative_intensity": 22, "raman_active": true, "kinetic_energy": "F 70%, Zn 18%"}, {"frequency_cm-1": 222, "symmetry": "A″ (∥ b)", "relative_intensity": 16, "raman_active": true, "kinetic_energy": "F 92%"}, {"frequency_cm-1": 237, "symmetry": "A′ (⊥ b)", "relative_intensity": 39, "raman_active": true, "kinetic_energy": "F 60%, Zn 31%"}, {"frequency_cm-1": 276, "symmetry": "A′ (⊥ b)", "relative_intensity": 23, "raman_active": true, "kinetic_energy": "F 67%, Zn 25%"}, {"frequency_cm-1": 290, "symmetry": "A′ (⊥ b)", "relative_intensity": 2, "raman_active": true, "kinetic_energy": "F 75%, Zn 23%"}, {"frequency_cm-1": 305, "symmetry": "A′ (⊥ b)", "relative_intensity": 62, "raman_active": true, "kinetic_energy": "F 61%, Zn 39%", "motion": "stretches Zn–F"}, {"frequency_cm-1": 314, "symmetry": "A′ (⊥ b)", "relative_intensity": 25, "raman_active": true, "kinetic_energy": "Zn 48%, F 46%", "motion": "stretches Zn–F"}, {"frequency_cm-1": 321, "symmetry": "A″ (∥ b)", "relative_intensity": 77, "raman_active": true, "kinetic_energy": "F 88%", "motion": "stretches Zn–F"}, {"frequency_cm-1": 337, "symmetry": "A′ (⊥ b)", "relative_intensity": 5, "raman_active": true, "kinetic_energy": "F 86%", "motion": "stretches Ge–F"}, {"frequency_cm-1": 355, "symmetry": "A′ (⊥ b)", "relative_intensity": 7, "raman_active": true, "kinetic_energy": "F 84%, Zn 16%", "motion": "stretches Zn–F"}, {"frequency_cm-1": 375, "symmetry": "A′ (⊥ b)", "relative_intensity": 48, "raman_active": true, "kinetic_energy": "F 85%", "motion": "stretches Zn–F"}, {"frequency_cm-1": 399, "symmetry": "A″ (∥ b)", "relative_intensity": 0, "raman_active": true, "kinetic_energy": "F 98%", "motion": "stretches Zn–F"}, {"frequency_cm-1": 424, "symmetry": "A″ (∥ b)", "relative_intensity": 0, "raman_active": true, "kinetic_energy": "F 96%", "motion": "stretches Zn–F"}, {"frequency_cm-1": 482, "symmetry": "A′ (⊥ b)", "relative_intensity": 32, "raman_active": true, "kinetic_energy": "F 87%", "motion": "stretches Zn–F"}, {"frequency_cm-1": 526, "symmetry": "A′ (⊥ b)", "relative_intensity": 13, "raman_active": true, "kinetic_energy": "F 91%", "motion": "stretches Zn–F"}, {"frequency_cm-1": 549, "symmetry": "A′ (⊥ b)", "relative_intensity": 100, "raman_active": true, "kinetic_energy": "F 83%", "motion": "stretches Zn–F"}, {"frequency_cm-1": 579, "symmetry": "A′ (⊥ b)", "relative_intensity": 22, "raman_active": true, "kinetic_energy": "F 88%", "motion": "stretches Zn–F"}]}}, "ground_state": {"method": "r²SCAN", "program": "dft", "energy_above_hull_meV_per_atom": 109, "magnetic_order": "none"}, "notes_on_the_results": {"notes": ["The second strongest line, at 30i cm⁻¹, is 99% as strong as the strongest, so a small error could make them change places. No line or strength counts as a value, since the structure is unstable.", "The Born charges, as means over directions and each element's atoms, are 2.21 for Zn, 2.63 for Ge and −1.16 for F. A line's dipole needn't follow from the mean Born charges, since their principal values run from 2.09 to 3.30 for Ge and from −2.83 to −0.39 for F.", "An imaginary frequency means that in r²SCAN the crystal would distort along that vibration. Moving the atoms along the vibration at 30i cm⁻¹ would lower the space group to P1."]}, "run_times": {"this_property": ["r²SCAN DFPT Γ-point phonons, permittivity and Born charges with their ground state (12 atoms, 54 k-points, further k-points of its own for the field's response): 43 s on 16 vCPUs (Intel Xeon)."]}}